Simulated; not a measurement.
{"fragment": "SiH3SiH2", "formula": "Si2H5", "face": "ZrSi₂(021)", "about": "Part of a network of reactions for the thermal atomic layer deposition of ZrSi2 on itself. The slab was cut from the crystal at rev-vdW-DF2's lattice (a = 3.698, b = 14.789, c = 3.674 Å), and is 8.9 Å thick, with its lowest 56% of atoms held and Si outermost. In rev-vdW-DF2 it had the lowest surface energy, by only 2.8%, of 36 endings of 9 low-index faces that aren't polar, each in its smallest cell, at chemical potentials midway between those of the film's equilibria with its two neighbouring solids. In rev-vdW-DF2's tests of this slab with Cl, CO and an adatom, a finer k-mesh than the energies' moved an energy of adsorption by up to 0.02 eV (1.3%), a wider cell (where the site was the same) by 0.03 eV (2.3%), and more held layers by 0.10 eV (7.1%), where the percentages are of those energies' mean size. By rev-vdW-DF2's static energies this ending would take up more Si even at the film's Si-poor limit, so a lone fragment here binds to a face that would probably be partly covered.", "method": "Plane-wave PAW DFT. rev-vdW-DF2 made the structures and vibrations, from starts that learned potentials proposed, and r²SCAN+rVV10, optB88-vdW and RPBE are single points on those structures. optB88-vdW is close kin to rev-vdW-DF2, so their agreement shows little, and RPBE has no dispersion, so it binds large fragments too weakly. A star marks what is adsorbed. Each fragment is alone in its cell on a clean face, where a film that grows is crowded and rough. Energies are electronic, with no zero-point energy unless they say so. The slab is Zr18Si36, with its lowest 30 atoms held, in a cell of 0.92 nm² by 27.5 Å, with a dipole correction. Its k-mesh is 2×2 shifted for structures and 3×3 for energies, which are extrapolated from a Gaussian smearing of 0.2 eV. Each energy had a search for lower electronic states. rev-vdW-DF2's also tested for a magnet, and the other methods have spin only where it found one. Free molecules and solids were relaxed in rev-vdW-DF2 too, in cells and meshes of their own, and each method has one cutoff for them and the slab. Atoms count as bonded within 1.22 times the sum of their covalent radii plus 0.1 Å, and hollows of different stacking aren't told apart. Wavenumbers are with the slab held still, so by the reduced mass the stretch of a bond to one of its atoms is too low, by up to about half where that atom is much the lighter.", "search": "The learned potential PET-MAD relaxed 40 starts, which were made by docking it at random sites. It then tried 16 changes to the lowest. Another learned potential relaxed 96 more starts. DFT relaxed 5 of the proposed structures.", "known_errors": ["Against 9 binding energies of H, O and small molecules on Ru, Rh and Ir, derived from measurements, the mean absolute error was 0.33 eV (29% of the mean size) in rev-vdW-DF2, 0.49 (43%) in r²SCAN+rVV10, 0.33 (29%) in optB88-vdW and 0.29 (25%) in RPBE. In rev-vdW-DF2, all of them were too strong. RPBE's error is mostly that of NH₃ and two alkanes, which it binds too weakly or not at all. In rev-vdW-DF2, 7 differences between them of over 0.2 eV (0.61 on average) were 25% off, and 100% had the right sign. So rev-vdW-DF2 missed our pass mark (0.2 eV and 25%, with differences under 50% off and 85% right in sign). Trends between faces are barely tested. No measured case had a halogen, a precursor or a large ligand, or was on Mo or a compound.", "A random 75 early fragments were searched again, about three times as hard and from another seed. In rev-vdW-DF2 that found a state over 0.1 eV lower (3% of a mean formation energy) in 6 of them, by at most 0.8 eV. The larger ones among them had had about 50 to 65 starts on PET-MAD, where later ones have 112."], "first_starts_that_became_something_else_on_PET-MAD": {"SiH3SiH* + H*": 1}, "formation_energy_eV": {"reaction": "2 SiH4(g) → SiH3SiH2* + 1.5 H2(g)", "rev-vdW-DF2": -1.28, "r²SCAN+rVV10": -1.31, "optB88-vdW": -1.16, "RPBE": -0.38, "range": "0.93 eV, 90% of their mean size (0.15 eV without RPBE)", "signs": "agree"}, "in_rev-vdW-DF2": {"bonded": "Si to 1 Si and 1 Zr; H to 1 Zr (×2); Si to 1 Zr", "bonds_to_the_slab_Å": {"Si1–Si(s)": [2.33], "Si1–Zr(s)": [2.93], "H3–Zr(s)": [2.13], "Si4–Zr(s)": [3.19], "H7–Zr(s)": [2.09]}, "own_bonds_Å": {"Si1–H2": 1.5, "Si1–H3": 1.57, "Si1–Si4": 2.37, "Si4–H5": 1.49, "Si4–H6": 1.51, "Si4–H7": 1.55}, "bader_charge_e": -0.3, "bader_charges_e": {"Si1": 1.07, "H2": -0.61, "H3": -0.65, "Si4": 1.85, "H5": -0.64, "H6": -0.63, "H7": -0.68}, "work_function_eV": {"clean": 4.95, "with_it": 4.61}, "d_band_centre_of_the_bonded_atoms_when_clean_eV": 1.31, "largest_move_of_a_slab_atom_Å": 0.19, "wavenumbers_cm-1": "77 94 132 188 269 389 409 424 472 583 621 669 764 876 1047 1108 1686 1801 2053 2100 2150", "poses_and_their_eV_above_it_on_the_structures_mesh": [["Si to 1 Si and 1 Zr; H to 1 Zr (×2); Si to 1 Zr", 0.0], ["Si to 1 Si and 1 Zr; H to 1 Zr", 0.03]], "structure_Å": "Si1 0.00 0.00 1.35; H2 -0.15 -0.84 2.59; H3 -1.52 0.29 1.05; Si4 0.72 2.18 1.95; H5 2.06 2.25 2.60; H6 -0.33 2.54 2.98; H7 0.57 3.47 1.10; Zr(s) -1.59 0.38 -1.08; Si(s) 0.78 -1.14 -0.52; Zr(s) 0.49 3.40 -0.99"}, "run_times": ["a search for a fragment's poses with the learned potential PET-MAD (61 atoms): 138 s on 16 vCPUs (AMD EPYC).", "relaxations with a learned potential, and not DFT (61 atoms): 9 s on one shared H100.", "rev-vdW-DF2 relaxation of a slab, 6 runs (54 to 61 atoms): 18 to 103 s each on 16 vCPUs (AMD EPYC, Intel Xeon).", "rev-vdW-DF2 single point on a slab, with a search for lower electronic states, 4 runs (54 to 61 atoms): 10 to 330 s each on 16 vCPUs (AMD EPYC, Intel Xeon).", "r²SCAN+rVV10 single point on a slab, with a search for lower electronic states, 2 runs (54 to 61 atoms): 140 to 227 s each on 16 vCPUs (Intel Xeon).", "optB88-vdW single point on a slab, with a search for lower electronic states, 2 runs (54 to 61 atoms): 39 to 75 s each on 16 vCPUs (Intel Xeon).", "RPBE single point on a slab, with a search for lower electronic states, 2 runs (54 to 61 atoms): 34 to 42 s each on 16 vCPUs (Intel Xeon).", "rev-vdW-DF2 force constants of an adsorbate by finite differences in the DFT code, 2 runs (61 atoms): 101 to 283 s each on 16 vCPUs (AMD EPYC)."]}